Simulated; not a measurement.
{"material": "amorphous SiO₂/largely crystalline HfO₂ with an oxide layer of Ac, at 10.9×10¹⁴ cations/cm²", "family": "thinner and thicker dipole layers between amorphous silica and largely crystalline hafnia", "design": {"dopant": "Ac", "codopant": null, "share": 50, "cations": 12}, "added_cations_1e14_per_cm2": {"Ac": 10.88}, "method": "Learned potentials made this structure. NEP89 quenched the two films, and PET-MAD relaxed them, and then, with every mass set to 25 u, melted the middle of the stack at 5000 K, held it at 3200 K for 4.5 ps, cooled it to 1400 K in 9 ps and then to 100 K, and relaxed it. r²SCAN at 500 eV (PAW, Γ point, dipole correction) then relaxed it for up to 12 steps, towards 0.12 eV/Å. Atoms tagged 0 stayed where the potentials put them, and those tagged 2 moved as one body. The undoped stacks' and crystalline oxides' values were calculated beforehand in the DFT code, with the same PAW files. A threshold shift is the vacuum step of a blank, which is the same stack with a layer of HfO₂, less this stack's. The blank's layer has as many cations as this one. What HSE06 adds to the blank is taken from a blank with eight. No cell was tested for whether bonds still join the silica to the hafnia.", "check_against_measurements": "At this dose the method failed its check. With La, Al and Y, mean shifts from the blank were 0.37 V off, where predicting no shift gives 0.29, though the three came out in the measured order. From the stack with no layer, which wasn't the check's zero, they were 0.20 V off. The measured values were interpolated or scaled from other doses, and the other elements and quantities are unchecked at this one. No measured shift was compared for Ac.", "limits": "There is no silicon channel, gate metal or fixed charge, and the layer was put at the interface by hand. The potentials have no explicit long-range electrostatics. PET-MAD's energies favour large dipoles more than r²SCAN's do, so it probably exaggerates differences between layers. The slab's free faces can set its gap. The melt's height is fixed by an assumed volume for each oxide, which the added thickness mostly repeats.", "note": "This is one small glass. Its step scatters from glass to glass by 0.6 to 1.2 V, depending on the layer, so only the mean of many is a prediction. A state's shares are as the DFT code divides it among the atoms, and another division would give other shares.", "zero_of_the_shifts": "The blank only adds HfO₂ to HfO₂, which should shift nothing, yet its vacuum step lies 0.41 ± 0.05 V from that of the stack with no layer, for an unknown cause. So the zero of these shifts is unsure by about that much, and those from the blank were mostly more negative than the measured ones.", "threshold_shift_of_all_cells_V": {"mean": -0.761, "standard_error": 0.081, "cells": 127, "mean_from_the_stack_with_no_layer": -0.349}, "r2SCAN": {"vacuum_step_hafnia_less_silica_eV": -1.257, "slab_gap_eV": 3.5, "highest_filled_state_shares": {"O": 0.89, "Si": 0.0, "Hf": 0.01, "Ac": 0.1}, "lowest_empty_state_shares": {"O": 0.39, "Si": 0.0, "Hf": 0.61, "Ac": 0.0}, "threshold_shift_V": 0.111, "largest_force_left_eV_per_angstrom": 0.539, "dopants": {"Ac": {"effective_coordination_number": 6.19, "oxygen_bond_angstrom": 2.565, "share_of_its_oxygens_on_Si": 0.5, "share_of_its_oxygens_on_Hf": 0.34}}, "Si_O_Si_bridges": 41, "oxygens_on_one_Si": 14, "O_O_bonds": 0}, "structure_from_the_learned_potentials": {"cell_angstrom": [10.5, 10.5, 31.0], "elements": "O Si Si O O Si Si O O Si O O Si O O O O O Si O O O O O O O O O Si O O Si O O O Si Si O O O Si O O O Si O O Si O O Si Si Si O Si O O O O Si O O Si Si Si O Si Si O O O O O O Hf O Hf Hf O O O O Hf Hf O Hf O O O O O O Hf Hf O O Hf Hf O O Hf O O Hf Hf O O O O Hf Hf O O Hf O O Hf O O O O O Hf O O Hf O Hf O Hf O O O O Hf O O O Hf O O O O Hf O Ac Ac Ac O O Ac Ac O O O Ac O O Ac O Ac Ac O Ac O O O Ac O O O O O Ac", "tags": "011101000001011010001111010101010000000011110111101000111001010111011001112211222121221112221211221122122221111211211122121212111222221211221121111111111111111111111111111111", "positions_angstrom": [[0.079, 10.281, 7.385], [8.915, 2.196, 10.496], [6.943, 6.6, 9.722], [1.086, 3.712, 9.563], [1.404, 2.57, 7.182], [6.991, 3.796, 8.671], [5.028, 10.358, 6.75], [2.867, 2.865, 5.071], [10.083, 4.404, 7.405], [9.795, 4.608, 5.794], [2.537, 8.238, 8.154], [8.281, 3.268, 9.467], [1.362, 2.436, 5.56], [7.667, 8.858, 11.984], [6.786, 8.293, 14.392], [9.0, 10.304, 5.226], [8.385, 7.137, 10.23], [5.268, 10.115, 8.329], [1.043, 3.939, 7.981], [8.203, 4.44, 5.442], [7.803, 9.709, 9.607], [6.158, 5.814, 10.959], [3.496, 0.858, 13.186], [0.925, 1.013, 13.707], [4.459, 1.349, 6.446], [1.914, 9.853, 11.766], [0.972, 0.906, 5.17], [5.371, 10.07, 10.918], [0.024, 10.211, 5.748], [1.443, 4.441, 12.176], [4.045, 9.175, 6.217], [7.476, 9.48, 13.484], [6.815, 3.069, 7.226], [0.403, 8.743, 5.227], [2.076, 5.134, 7.587], [9.358, 0.05, 8.438], [3.682, 5.298, 7.808], [0.218, 3.483, 5.033], [10.279, 6.094, 5.344], [7.656, 1.917, 5.107], [4.957, 4.71, 10.542], [1.82, 7.602, 12.9], [9.998, 2.934, 11.473], [4.414, 4.12, 11.901], [0.621, 7.326, 5.967], [4.002, 5.364, 9.41], [7.916, 1.595, 11.587], [6.065, 9.495, 9.609], [6.006, 7.865, 9.374], [2.228, 7.192, 5.756], [1.162, 8.385, 11.663], [4.264, 2.882, 5.918], [7.805, 0.562, 5.972], [8.265, 0.832, 7.517], [2.009, 0.834, 12.527], [5.76, 3.48, 9.738], [7.053, 5.441, 8.572], [6.435, 10.212, 5.967], [4.238, 3.925, 7.175], [6.441, 6.131, 17.601], [4.31, 6.599, 7.055], [10.03, 9.105, 9.318], [3.308, 7.849, 6.765], [1.068, 3.329, 11.137], [0.968, 8.181, 8.75], [9.732, 1.118, 9.603], [7.058, 3.302, 5.655], [8.773, 8.68, 10.706], [6.347, 0.145, 13.633], [5.545, 3.432, 5.038], [0.199, 7.421, 7.551], [1.931, 1.955, 11.351], [5.094, 0.795, 16.603], [5.559, 4.786, 17.984], [4.195, 3.779, 24.441], [0.313, 3.782, 25.916], [5.341, 9.012, 21.828], [5.484, 5.68, 21.773], [5.611, 5.534, 23.958], [3.081, 5.529, 24.153], [2.755, 0.278, 25.964], [4.279, 9.254, 20.097], [6.859, 2.028, 25.542], [0.67, 5.57, 21.864], [8.332, 5.529, 24.153], [6.86, 9.028, 25.542], [9.983, 2.004, 20.305], [1.73, 0.476, 21.761], [0.694, 6.176, 15.205], [8.004, 7.277, 25.965], [5.564, 3.782, 25.913], [5.608, 2.032, 23.956], [5.65, 1.883, 21.844], [1.61, 9.026, 25.543], [8.837, 3.563, 18.426], [2.504, 1.422, 18.654], [1.61, 5.528, 25.544], [4.196, 7.279, 24.442], [1.613, 7.251, 21.408], [9.928, 5.532, 20.222], [1.61, 2.028, 25.541], [0.314, 0.282, 25.915], [4.356, 0.296, 22.327], [9.447, 3.779, 24.441], [9.446, 7.28, 24.442], [0.313, 7.283, 25.918], [0.359, 2.033, 23.958], [1.021, 7.918, 17.552], [9.73, 3.785, 22.283], [10.311, 9.324, 18.285], [8.358, 6.958, 20.52], [3.082, 9.028, 24.153], [4.27, 5.754, 20.252], [8.721, 3.769, 20.414], [8.005, 0.278, 25.964], [6.789, 10.441, 21.509], [9.487, 1.91, 17.435], [8.562, 0.289, 18.643], [2.754, 7.276, 25.966], [3.081, 2.031, 24.152], [9.374, 8.869, 20.247], [8.331, 9.03, 24.153], [3.048, 0.348, 20.217], [2.756, 3.778, 25.967], [9.662, 7.24, 22.254], [9.445, 0.28, 24.44], [7.373, 5.137, 21.079], [8.487, 0.48, 20.651], [9.699, 0.2, 22.253], [4.195, 0.28, 24.44], [5.563, 0.283, 25.914], [0.361, 5.533, 23.959], [8.332, 2.03, 24.152], [5.563, 7.282, 25.917], [0.508, 8.966, 21.68], [0.36, 9.032, 23.957], [6.683, 7.567, 21.33], [10.409, 3.053, 16.109], [6.86, 5.528, 25.543], [5.61, 9.032, 23.958], [4.375, 7.308, 22.396], [7.416, 2.288, 20.882], [8.006, 3.778, 25.966], [0.674, 2.177, 21.921], [6.879, 3.39, 13.957], [2.579, 5.077, 14.075], [2.703, 1.097, 16.103], [6.694, 5.855, 13.751], [10.056, 8.621, 11.798], [4.526, 6.48, 13.878], [5.957, 3.03, 16.179], [5.536, 1.808, 12.064], [1.975, 5.306, 18.276], [8.848, 10.001, 14.162], [5.538, 7.504, 17.521], [0.43, 8.527, 15.005], [4.529, 1.801, 20.247], [8.032, 1.527, 16.195], [3.069, 7.419, 18.864], [1.368, 7.645, 10.228], [10.347, 5.506, 17.269], [4.132, 8.842, 13.403], [0.315, 0.331, 17.073], [3.496, 3.777, 19.168], [7.706, 6.492, 18.654], [7.093, 5.688, 16.141], [3.648, 3.314, 15.553], [9.146, 1.97, 13.959], [1.717, 3.829, 21.412], [9.058, 8.544, 16.958], [2.724, 9.293, 15.176], [1.415, 9.413, 19.812], [4.856, 3.759, 22.217], [6.848, 9.593, 16.705]]}, "structure_after_r2SCAN": {"cell_angstrom": [10.5, 10.5, 31.0], "elements": "O Si Si O O Si Si O O Si O O Si O O O O O Si O O O O O O O O O Si O O Si O O O Si Si O O O Si O O O Si O O Si O O Si Si Si O Si O O O O Si O O Si Si Si O Si Si O O O O O O Hf O Hf Hf O O O O Hf Hf O Hf O O O O O O Hf Hf O O Hf Hf O O Hf O O Hf Hf O O O O Hf Hf O O Hf O O Hf O O O O O Hf O O Hf O Hf O Hf O O O O Hf O O O Hf O O O O Hf O Ac Ac Ac O O Ac Ac O O O Ac O O Ac O Ac Ac O Ac O O O Ac O O O O O Ac", "tags": "011101000001011010001111010101010000000011110111101000111001010111011001112211222121221112221211221122122221111211211122121212111222221211221121111111111111111111111111111111", "positions_angstrom": [[0.079, 10.281, 7.385], [8.971, 2.198, 10.427], [7.108, 6.595, 9.54], [1.167, 3.659, 9.56], [1.404, 2.57, 7.182], [7.094, 3.808, 8.628], [5.028, 10.358, 6.75], [2.867, 2.865, 5.071], [10.083, 4.404, 7.405], [9.795, 4.608, 5.794], [2.537, 8.238, 8.154], [8.408, 3.312, 9.396], [1.362, 2.436, 5.56], [7.909, 9.026, 11.608], [6.764, 7.945, 13.752], [9.0, 10.304, 5.226], [8.575, 7.064, 10.023], [5.268, 10.115, 8.329], [1.043, 3.939, 7.981], [8.203, 4.44, 5.442], [8.054, 9.63, 9.257], [6.273, 5.857, 10.762], [3.413, 0.592, 13.099], [0.829, 0.546, 13.432], [4.459, 1.349, 6.446], [2.037, 9.504, 11.545], [0.972, 0.906, 5.17], [5.63, 9.993, 10.791], [0.024, 10.211, 5.748], [1.759, 3.994, 12.244], [4.045, 9.175, 6.217], [7.441, 9.3, 13.139], [6.815, 3.069, 7.226], [0.403, 8.743, 5.227], [2.076, 5.134, 7.587], [9.358, 0.05, 8.438], [3.682, 5.298, 7.808], [0.218, 3.483, 5.033], [10.279, 6.094, 5.344], [7.656, 1.917, 5.107], [5.085, 4.709, 10.452], [1.955, 7.301, 12.833], [10.069, 2.882, 11.43], [4.691, 4.142, 11.862], [0.621, 7.326, 5.967], [4.036, 5.349, 9.395], [7.89, 1.605, 11.426], [6.27, 9.472, 9.452], [6.225, 7.866, 9.121], [2.228, 7.192, 5.756], [1.305, 8.024, 11.58], [4.264, 2.882, 5.918], [7.805, 0.562, 5.972], [8.265, 0.832, 7.517], [1.99, 0.484, 12.312], [5.85, 3.486, 9.641], [7.177, 5.427, 8.406], [6.435, 10.212, 5.967], [4.238, 3.925, 7.175], [6.337, 6.043, 17.115], [4.31, 6.599, 7.055], [10.3, 9.071, 9.423], [3.308, 7.849, 6.765], [1.187, 3.098, 11.102], [1.03, 8.048, 8.782], [9.811, 1.124, 9.556], [7.058, 3.302, 5.655], [9.065, 8.544, 10.564], [6.277, -0.11, 13.488], [5.545, 3.432, 5.038], [0.199, 7.421, 7.551], [1.89, 1.606, 11.124], [4.966, 0.637, 16.346], [5.397, 4.805, 17.599], [3.856, 3.686, 23.869], [-0.026, 3.688, 25.344], [4.93, 8.906, 21.197], [5.027, 5.597, 21.098], [5.272, 5.44, 23.386], [2.742, 5.435, 23.581], [2.416, 0.184, 25.392], [3.886, 9.162, 19.5], [6.52, 1.935, 24.97], [0.346, 5.471, 21.313], [7.993, 5.436, 23.582], [6.521, 8.934, 24.97], [9.649, 1.919, 19.639], [1.384, 0.416, 21.267], [0.027, 6.063, 14.69], [7.665, 7.184, 25.393], [5.225, 3.688, 25.342], [5.269, 1.938, 23.384], [5.261, 1.811, 21.232], [1.271, 8.933, 24.971], [8.34, 3.425, 17.899], [2.023, 1.374, 18.231], [1.271, 5.434, 24.972], [3.858, 7.186, 23.871], [1.254, 7.182, 21.076], [9.608, 5.408, 19.69], [1.271, 1.935, 24.97], [-0.025, 0.188, 25.343], [3.979, 0.213, 21.749], [9.108, 3.686, 23.87], [9.107, 7.187, 23.87], [-0.026, 7.19, 25.346], [0.02, 1.939, 23.386], [0.694, 7.695, 17.191], [9.362, 3.658, 21.73], [10.019, 9.113, 17.878], [8.016, 6.861, 20.092], [2.743, 8.934, 23.582], [3.839, 5.737, 19.602], [8.318, 3.701, 19.86], [7.666, 0.184, 25.392], [6.392, 10.326, 20.92], [9.456, 1.77, 17.215], [8.282, 0.064, 18.188], [2.416, 7.182, 25.394], [2.742, 1.937, 23.58], [9.05, 8.73, 19.826], [7.992, 8.936, 23.582], [2.684, 0.275, 19.708], [2.417, 3.685, 25.395], [9.281, 7.08, 21.761], [9.106, 0.186, 23.868], [6.988, 5.041, 20.562], [8.114, 0.368, 20.144], [9.347, 0.186, 21.714], [3.856, 0.186, 23.869], [5.224, 0.19, 25.342], [0.022, 5.44, 23.387], [7.993, 1.937, 23.58], [5.224, 7.189, 25.345], [0.217, 8.882, 21.15], [0.021, 8.939, 23.386], [6.251, 7.478, 20.666], [10.389, 2.855, 15.884], [6.521, 5.434, 24.971], [5.271, 8.939, 23.387], [4.009, 7.214, 21.846], [7.08, 2.183, 20.386], [7.667, 3.684, 25.394], [0.305, 2.095, 21.322], [6.776, 3.042, 13.792], [2.288, 4.996, 14.366], [2.578, 0.861, 15.743], [6.512, 5.492, 13.438], [10.201, 8.254, 11.788], [4.394, 6.196, 14.05], [5.964, 2.86, 16.108], [5.469, 1.66, 11.995], [1.911, 5.291, 17.125], [8.699, 9.814, 14.023], [5.508, 7.428, 16.865], [0.219, 8.433, 14.673], [4.2, 1.723, 19.624], [8.017, 1.409, 15.934], [3.058, 7.42, 17.705], [1.424, 7.274, 10.14], [9.83, 5.527, 16.819], [4.134, 8.515, 13.472], [0.096, 0.082, 16.68], [3.135, 3.729, 18.344], [7.537, 6.413, 18.206], [7.136, 5.453, 15.808], [3.477, 3.131, 15.776], [9.092, 1.817, 13.792], [1.356, 3.736, 20.871], [8.84, 8.249, 16.534], [2.743, 8.84, 15.364], [1.078, 9.344, 19.348], [4.462, 3.674, 21.662], [6.812, 9.558, 16.161]]}, "run_times": ["melt and quench of 2 cells with the learned potential PET-MAD, 64 runs (174 atoms): 2,699 to 5,147 s each on 4 vCPUs (AMD EPYC, Intel Xeon).", "r²SCAN relaxation, 128 runs (174 atoms): 419 to 4,135 s each on 16 vCPUs (AMD EPYC, Intel Xeon).", "a step, with no result as it stopped with an error, 8 runs: 7 to 9 s each on 16 vCPUs (AMD EPYC, Intel Xeon)."]}